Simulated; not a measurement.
{"property": "binding energies and charge levels of a defect pair", "host": "4H-SiC", "formula": "SiC", "space_group": "P6_3mc", "defect": "Ga on a site of Si next to an interstitial H", "symbol": "Ga_Si–H_i", "method": "The defects' values and the gaps are calculated by DFT, and not measured. The main ones are the hybrid HSE06's, with r²SCAN's beside them where those were obtained. The program is the DFT code, a plane-wave PAW code, at 420 eV, with one mean-value k-point in each supercell. In every functional the cell is held at r²SCAN's lattice, and the host's sites and the distances between them are r²SCAN's. At each charge r²SCAN relaxed many starts in the small cell (sites, bonds made or broken, spins and random moves), and the best of those in the main cell. HSE06 then relaxed the best few at the charges that might be stable, with further starts where a carrier might settle on one atom. In the main cell the lowest states' energies add r²SCAN's change from that k-point to a 2×2×2 mesh. Charged cells have Kumagai and Oba's correction (Phys. Rev. B 89, 195205), by our own code, with the static permittivity. Band edges are the perfect crystal's in the same functional, a hybrid's from a coarse mesh plus r²SCAN's change to a fine one, and they aren't shifted to the measured gap. As a check of the size, r²SCAN's lowest structures were relaxed again in the large cell. There is no spin–orbit coupling, dispersion term or vibrational energy. Each run's spin is collinear and fixed. Open shells with no net spin were tried only on dangling bonds in a covalent crystal, or where some moments had turned over by themselves. Holes on separate anions were mostly tried only with parallel spins, so their net spin is undecided.", "known_error": "Against 60 measured levels of pairs, most of them in Si and none a deep one in an oxide, this method's HSE06 missed by 0.09 eV on average and by at most 0.42, so close levels or spins may be in the wrong order, and 14 of the 60 came out metastable or at or beyond a band's edge. Against 18 measured binding energies HSE06 missed by 0.21 eV on average and by at most 0.74, nearly always binding too strongly. Other functionals' values weren't checked against measurements. Levels in wide-gap oxides and nitrides are probably less sure, since they move with the share of exact exchange. The large cell moved about 95% of r²SCAN's levels and bindings by 0.09 eV or less, though it tends to move a layered host's further. Searching 61 defects again, with three times the random moves, found a lower state in HSE06 for 5 of them, by 0.2 to 0.5 eV, and at 7 of 183 stable charges.", "definitions": "The two parts are nearest neighbours of their kinds of site, and an interstitial lies beside its partner or on an atom beside it. A binding energy is the separate parts' energy less the pair's, so it's positive where they attract. At a fixed charge the parts share it in the cheapest way that their counted states allow, which may leave a hole (h⁺) or an electron (e⁻) to the crystal. At a given Fermi level each has its own stable charge, and electrons come and go at that level. A neutral defect is the lowest of its neutral state and its charged ones with their carriers given to the crystal, at the band's edge or self-trapped. Each charge has the lowest sites, shape and spin that were found for it, so a level may join states on unlike sites. Levels are thermodynamic. Stable charges, structures and unlabelled values are HSE06's. A level at or just beyond an edge is of a localised state, and may lie inside the real gap, above all where HSE06's is too narrow. Another functional's values are for the same charges, from its own valence band, and may lie outside its own gap. They're left out where no such state was obtained in it, or its lowest isn't counted. A state isn't counted if a carrier has over 30% of its weight spread on the far half of the atoms, so shallow, hydrogen-like levels are missing, and such a donor or acceptor shows as charged across the gap. Nor is one in which the host breaks down at an extreme charge, by joining its anions with more holes than the parts bring or by further atoms leaving their sites, though most that have a milder charge's shape do count, as do most pairs with v_O at +2. Such states weren't searched in full. A state's energy is its cell's less the perfect cell's, with its electrons exchanged at the valence band's top and no reservoir for its atoms. Its nearest atoms are in Å from its middle. An atom's moment is the spin in its share of the cell, which can be a neighbour's dangling bond's. A small v is a vacancy.", "notes_with_values_in_HSE06_unless_they_name_another_method": [], "band_gap_eV": {"HSE06": 3.14, "r2SCAN": 2.6}, "binding_energies": {"at_fixed_charge": [{"reaction": "Ga_Si(-1) + H_i(+1) → Ga_Si–H_i(0)", "binding_eV": {"HSE06": 1.22, "r2SCAN": 1.21, "r2SCAN_in_the_large_cell": 1.21}}, {"reaction": "Ga_Si(-1) + H_i(-1) → Ga_Si–H_i(-2)", "binding_eV": {"HSE06": -0.43, "r2SCAN": -0.43, "r2SCAN_in_the_large_cell": -0.41}}], "by_fermi_level_in_HSE06": [{"fermi_level": "the valence band's top", "reaction": "Ga_Si(0) + H_i(+1) + e⁻ → Ga_Si–H_i(0)", "binding_eV": {"HSE06": 0.99}}, {"fermi_level": "mid-gap", "reaction": "Ga_Si(-1) + H_i(+1) → Ga_Si–H_i(0)", "binding_eV": {"HSE06": 1.22}}, {"fermi_level": "the conduction band's bottom", "reaction": "Ga_Si(-1) + H_i(-1) → Ga_Si–H_i(-2)", "binding_eV": {"HSE06": -0.43}}], "between_neutral_defects_in_HSE06": {"binding_eV": {"HSE06": 3.33}, "with_their_carriers_in_the_crystal": []}}, "stable_charges_in_HSE06": [0, -2], "charge_transition_levels": [{"transition": "(0/-2)", "above_valence_band_eV": {"HSE06": 2.6, "r2SCAN": 2.16, "r2SCAN_in_the_large_cell": 2.15}, "below_conduction_band_in_HSE06_eV": 0.54}], "levels_of_metastable_charges_between": [{"transition": "(-1/-2)", "above_valence_band_eV": {"HSE06": 1.64, "r2SCAN": 1.25}, "below_conduction_band_in_HSE06_eV": 1.5}], "parts_alone": {"Ga_Si": {"stable_charges_in_HSE06": [0, -1], "charge_transition_levels": [{"transition": "(0/-1)", "above_valence_band_eV": {"HSE06": 0.23, "r2SCAN": 0.11}, "below_conduction_band_in_HSE06_eV": 2.91}]}, "H_i": {"stable_charges_in_HSE06": [1, -1], "charge_transition_levels": [{"transition": "(+1/-1)", "above_valence_band_eV": {"HSE06": 1.77, "r2SCAN": 1.34, "r2SCAN_in_the_large_cell": 1.34}, "below_conduction_band_in_HSE06_eV": 1.37}], "levels_of_metastable_charges_between": [{"transition": "(+1/0)", "above_valence_band_eV": {"HSE06": 2.34, "r2SCAN": 1.88, "r2SCAN_in_the_large_cell": 1.88}, "below_conduction_band_in_HSE06_eV": 0.8}, {"transition": "(0/-1)", "above_valence_band_eV": {"HSE06": 1.2, "r2SCAN": 0.81, "r2SCAN_in_the_large_cell": 0.8}, "below_conduction_band_in_HSE06_eV": 1.94}]}}, "states": [{"method": "HSE06, with r²SCAN's change to the finer mesh in its energy", "charge": 1, "stable_for_fermi_levels_eV": null, "net_spin_μB": 1, "structure": "One Ga lies on a 4-fold site of Si, with 4 C at 1.97 to 2.06 Å and 1 H at 2.49 Å. One H lies between the sites, with 1 C at 1.12 Å. Those two atoms are 2.49 Å apart. Its largest moments, in μB, are 0.25 on C.", "energy_eV": {"HSE06": -3159.45}, "of_which_Kumagai_Oba_correction_eV": 0.179}, {"method": "HSE06, with r²SCAN's change to the finer mesh in its energy", "charge": 0, "stable_for_fermi_levels_eV": [0.0, 2.6], "net_spin_μB": 0, "structure": "One H lies between the sites, with 1 C at 1.10 Å. One Ga lies 0.35 Å from a 4-fold site of Si, with 1 H at 1.72 Å and 4 C at 1.92 to 2.44 Å. Those two atoms are 1.72 Å apart.", "energy_eV": {"HSE06": -3160.29}, "of_which_Kumagai_Oba_correction_eV": 0, "nearest_atoms": ["H 0.41 0.60 -0.45", "Ga -0.41 -0.60 0.45", "C 1.50 0.63 -0.44", "C -0.17 -2.32 -0.38", "C -0.17 -0.40 2.35", "C -1.80 0.53 -0.36", "Si 1.43 0.52 -2.31", "Si 1.42 2.36 0.30", "C -0.16 1.38 -2.85", "C -0.16 3.16 -0.33"], "next_state_found": {"method": "HSE06, with r²SCAN's change to the finer mesh in its energy", "higher_by_eV": {"HSE06": 0.02}, "net_spin_μB": 0, "structure": "One Ga lies 0.40 Å from a 4-fold site of Si, with 1 H at 1.69 Å and 3 C at 1.92 to 1.96 Å. One H lies between the sites, with 1 C at 1.09 Å. Those two atoms are 1.69 Å apart."}}, {"method": "HSE06, with r²SCAN's change to the finer mesh in its energy", "charge": -1, "stable_for_fermi_levels_eV": null, "net_spin_μB": 1, "structure": "One Ga lies on a 4-fold site of Si, with 4 C at 1.99 to 2.01 Å and 1 H at 2.42 Å. One H lies between the sites, with 3 Si at 1.94 to 2.00 Å and 4 C at 2.07 to 2.30 Å. Those two atoms are 2.42 Å apart. Its largest moments, in μB, are 0.48 on H.", "energy_eV": {"HSE06": -3156.738}, "of_which_Kumagai_Oba_correction_eV": 0.127}, {"method": "HSE06, with r²SCAN's change to the finer mesh in its energy", "charge": -2, "stable_for_fermi_levels_eV": [2.6, 3.14], "net_spin_μB": 0, "structure": "One Ga lies on a 4-fold site of Si, with 4 C at 2.00 to 2.01 Å. One H lies between the sites, with 3 Si at 1.74 to 1.78 Å. Those two atoms are 2.61 Å apart.", "energy_eV": {"HSE06": -3155.1}, "of_which_Kumagai_Oba_correction_eV": 0.583, "nearest_atoms": ["Ga -0.77 0.44 0.96", "H 0.77 -0.44 -0.96", "Si 2.19 -1.27 -1.54", "Si 0.78 1.24 -1.54", "Si -0.68 -1.29 -1.54", "C -0.79 -1.45 0.31", "C 0.86 1.40 0.31", "C -0.78 0.45 2.96", "C -2.41 1.39 0.28", "C 2.32 -1.34 0.35", "C -0.82 0.47 -2.24", "C 2.36 0.48 -2.26", "C 0.76 -2.28 -2.26", "Si 2.31 0.46 0.95", "Si 0.75 -2.22 0.94"], "next_state_found": {"method": "HSE06, with r²SCAN's change to the finer mesh in its energy", "higher_by_eV": {"HSE06": 0.25}, "net_spin_μB": 0, "structure": "One H lies between the sites, with 3 Si at 1.77 Å and 1 Ga at 1.97 Å. One Ga lies on a 4-fold site of Si, with 1 H at 1.97 Å and 4 C at 2.01 Å. Those two atoms are 1.97 Å apart."}}], "search": {"charges_tried": [-4, -3, -2, -1, 0, 1, 2], "r2SCAN_relaxations_in_the_small_cell": 415, "r2SCAN_relaxations_in_the_main_cell": 32, "HSE06_relaxations": 10}, "host_crystal": {"lattice": "relaxed in r²SCAN", "primitive_cell_Å": ["3.0775 0.0000 0.0000", "-1.5388 2.6652 0.0000", "0.0000 0.0000 10.0765"], "atoms_Å": ["Si 0.0000 0.0000 10.0762", "Si 0.0000 0.0000 5.0380", "Si 0.0000 1.7768 2.5194", "Si 1.5388 0.8884 7.5577", "C 0.0000 0.0000 1.8885", "C 0.0000 0.0000 6.9268", "C 0.0000 1.7768 4.4143", "C 1.5388 0.8884 9.4526"], "static_permittivity_in_r2SCAN_xx_yy_zz": [9.7, 9.7, 10.4], "supercells": {"small": {"atoms": 96, "nearest_image_Å": 10.7}, "main": {"atoms": 160, "nearest_image_Å": 12.3, "matrix": [[0, 4, 0], [2, -1, -1], [-5, -2, 0]], "k_point": [0.188, 0.145, 0.25]}, "large": {"atoms": 320, "nearest_image_Å": 15.9}}}, "run_times": ["search of many r²SCAN relaxations, four at a time, in the small cell, 11 runs (96 to 97 atoms): 523 to 1,052 s each on 16 vCPUs (AMD EPYC).", "r²SCAN relaxation, in the main cell, 33 runs: 28 to 114 s each on 8 vCPUs (AMD EPYC, Intel Xeon).", "HSE06 band edges, in the primitive cell (8 atoms): 8 s on 32 vCPUs (AMD EPYC).", "r²SCAN band edges, in the primitive cell, 2 runs (8 atoms): 6 to 10 s each on 32 vCPUs (AMD EPYC).", "HSE06 relaxation, in the main cell, 11 runs: 5 to 11 s each on one H100.", "r²SCAN single point, in the main cell on 2×2×2 k-points, 20 runs: 26 to 124 s each on 16 vCPUs (AMD EPYC).", "r²SCAN single point, in the main cell, 8 runs: 17 to 41 s each on 8 vCPUs (AMD EPYC).", "r²SCAN relaxation, in the large cell: 31 s on 32 vCPUs (AMD EPYC).", "r²SCAN relaxation, in the large cell, 2 runs: 4 to 5 s each on one H100."]}